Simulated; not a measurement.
{"series": "Binding of Cl⁻, to give M(III) with 1 × chloride, at a net charge of +2", "what_changes": "the element M", "about": "These values are gathered from the members' own records, and the series may have further members that aren't given here. A pair of members is compared in the methods that have both. The methods disagree on it if two put it in opposite orders, each by more than any stated margin, and it's otherwise too close to tell if one is within that margin. Signs are counted likewise. A percentage is null where the mean size is within the margin. Agreement between methods doesn't show that they're right.", "quantities": [{"quantity": "log₁₀ K of binding, with 12 outer waters", "methods_and_checks": ["Single points in def2-TZVPD and SMD water, with any CCSD(T) in a local approximation (DLPNO) and near its basis limit, on B3LYP-D4's structures and vibrations of the lowest forms that a learned potential proposed, at 25 °C. Any CCSD(T) has ωB97M-V's outer waters. All methods share their arrangements, which scatter by about 6 kJ/mol a solute, so small differences between members may be chance. Against 553 binding constants that were measured, or follow from measured constants, ωB97M-V's values with 12 outer waters were 2.5 powers of ten off on average (50% of their mean size), with a mean error of +1.8. The other methods' average misses were: PBE0-D3(BJ) 3.3, r²SCAN-D4 2.9, CCSD(T) 2.5 (on 131). Between like-charged cases that differ only in the ion or the ligand, the 2741 changes were off by 67% of their measured mean size, and 92% of the 1754 of a power of ten or more had the right sign. Within one oxidation state, the 2708 changes were off by 67% of their measured mean size, and 92% of the 1736 of a power of ten or more had the right sign. The check of ωB97M-V, whose marks were 2 powers of ten, 50% and 85%, was missed."], "members": [{"member": "Al", "note": "[Al(H₂O)₆]³⁺ + Cl⁻ ⇌ [AlCl(H₂O)₅]²⁺ + H₂O.", "ωB97M-V": -4.2, "PBE0-D3(BJ)": -4.3, "r²SCAN-D4": -5.3, "CCSD(T)": -3.2}, {"member": "Sc", "note": "[Sc(H₂O)₇]³⁺ + Cl⁻ ⇌ [ScCl(H₂O)₅]²⁺ + 2 H₂O.", "ωB97M-V": -2.4, "PBE0-D3(BJ)": -0.5, "r²SCAN-D4": -2.0, "CCSD(T)": -0.4}, {"member": "Ti", "note": "[Ti(H₂O)₆]³⁺ + Cl⁻ ⇌ [TiCl(H₂O)₅]²⁺ + H₂O.", "ωB97M-V": -1.9, "PBE0-D3(BJ)": -3.2, "r²SCAN-D4": -3.0}, {"member": "V", "note": "[V(H₂O)₆]³⁺ + Cl⁻ ⇌ [VCl(H₂O)₅]²⁺ + H₂O.", "ωB97M-V": -1.9, "PBE0-D3(BJ)": -0.9, "r²SCAN-D4": -1.2}, {"member": "Cr", "note": "[Cr(H₂O)₆]³⁺ + Cl⁻ ⇌ [CrCl(H₂O)₅]²⁺ + H₂O.", "ωB97M-V": -0.4, "PBE0-D3(BJ)": -0.6, "r²SCAN-D4": -0.8}, {"member": "Mn", "note": "[Mn(H₂O)₆]³⁺ + Cl⁻ ⇌ [MnCl(H₂O)₅]²⁺ + H₂O.", "ωB97M-V": 1.0, "PBE0-D3(BJ)": 0.9, "r²SCAN-D4": 0.6}, {"member": "Fe", "note": "[Fe(H₂O)₆]³⁺ + Cl⁻ ⇌ [FeCl(H₂O)₅]²⁺ + H₂O.", "ωB97M-V": 0.5, "PBE0-D3(BJ)": 1.1, "r²SCAN-D4": 0.8}, {"member": "Co", "note": "[Co(H₂O)₆]³⁺ + Cl⁻ ⇌ [CoCl(H₂O)₅]²⁺ + H₂O. Its record lists a doubt.", "ωB97M-V": 0.8, "PBE0-D3(BJ)": 1.0, "r²SCAN-D4": 1.0, "CCSD(T)": 5.6}, {"member": "Ga", "note": "[Ga(H₂O)₆]³⁺ + Cl⁻ ⇌ [GaCl(H₂O)₅]²⁺ + H₂O.", "ωB97M-V": -3.6, "PBE0-D3(BJ)": -3.3, "r²SCAN-D4": -4.1, "CCSD(T)": -1.7}, {"member": "Y", "note": "[Y(H₂O)₈]³⁺ + Cl⁻ ⇌ [YCl(H₂O)₇]²⁺ + H₂O. Its record lists a doubt.", "ωB97M-V": -1.0, "PBE0-D3(BJ)": -1.0, "r²SCAN-D4": -1.2, "CCSD(T)": 0.5}, {"member": "Mo", "note": "[Mo(H₂O)₆]³⁺ + Cl⁻ ⇌ [MoCl(H₂O)₅]²⁺ + H₂O.", "ωB97M-V": 2.4, "PBE0-D3(BJ)": 2.2, "r²SCAN-D4": 2.2}, {"member": "Rh", "note": "[Rh(H₂O)₆]³⁺ + Cl⁻ ⇌ [RhCl(H₂O)₅]²⁺ + H₂O.", "ωB97M-V": 2.6, "PBE0-D3(BJ)": 3.6, "r²SCAN-D4": 3.2, "CCSD(T)": 6.0}, {"member": "In", "note": "[In(H₂O)₆]³⁺ + Cl⁻ ⇌ [InCl(H₂O)₅]²⁺ + H₂O.", "ωB97M-V": 1.5, "PBE0-D3(BJ)": 1.1, "r²SCAN-D4": 1.1, "CCSD(T)": 3.2}, {"member": "La", "note": "[La(H₂O)₉]³⁺ + Cl⁻ ⇌ [LaCl(H₂O)₇]²⁺ + 2 H₂O. Its record lists a doubt.", "ωB97M-V": -3.0, "PBE0-D3(BJ)": -1.0, "r²SCAN-D4": -3.0}, {"member": "Ce", "note": "[Ce(H₂O)₈]³⁺ + Cl⁻ ⇌ [CeCl(H₂O)₇]²⁺ + H₂O.", "ωB97M-V": -1.5, "PBE0-D3(BJ)": -2.3, "r²SCAN-D4": -2.3}, {"member": "Ir", "note": "[Ir(H₂O)₆]³⁺ + Cl⁻ ⇌ [IrCl(H₂O)₅]²⁺ + H₂O. Its record lists a doubt.", "ωB97M-V": 3.4, "PBE0-D3(BJ)": 3.7, "r²SCAN-D4": 3.7, "CCSD(T)": 6.1}, {"member": "Au", "note": "[Au(H₂O)₄]³⁺ + Cl⁻ ⇌ [AuCl(H₂O)₃]²⁺ + H₂O.", "ωB97M-V": 8.4, "PBE0-D3(BJ)": 8.5, "r²SCAN-D4": 7.6, "CCSD(T)": 12.5}, {"member": "Bi", "note": "[Bi(H₂O)₈]³⁺ + Cl⁻ ⇌ [BiCl(H₂O)₇]²⁺ + H₂O.", "ωB97M-V": 0.7, "PBE0-D3(BJ)": 1.3, "r²SCAN-D4": 0.5, "CCSD(T)": 3.3}], "agreement": {"margin": 0.5, "all methods": {"on_each_member's_sign": {"agree": 13, "disagree": 0, "too_close_to_tell": 5}, "on_each_pair's_order": {"agree": 120, "disagree": 4, "too_close_to_tell": 29}}, "PBE0-D3(BJ) against ωB97M-V": {"on_each_member's_sign": {"agree": 15, "disagree": 0, "too_close_to_tell": 3}, "on_each_pair's_order": {"agree": 122, "disagree": 3, "too_close_to_tell": 28}, "mean_difference": 0.272, "mean_absolute_difference_as_percent_of_the_mean_size": 26.9, "mean_absolute_difference_in_changes_between_members_as_percent_of_their_mean_size": 27.9}, "r²SCAN-D4 against ωB97M-V": {"on_each_member's_sign": {"agree": 15, "disagree": 0, "too_close_to_tell": 3}, "on_each_pair's_order": {"agree": 131, "disagree": 0, "too_close_to_tell": 22}, "mean_difference": -0.2, "mean_absolute_difference_as_percent_of_the_mean_size": 20.9, "mean_absolute_difference_in_changes_between_members_as_percent_of_their_mean_size": 19.1}, "CCSD(T) against ωB97M-V": {"on_each_member's_sign": {"agree": 8, "disagree": 0, "too_close_to_tell": 2}, "on_each_pair's_order": {"agree": 39, "disagree": 1, "too_close_to_tell": 5}, "mean_difference": 2.57, "mean_absolute_difference_as_percent_of_the_mean_size": 89.9, "mean_absolute_difference_in_changes_between_members_as_percent_of_their_mean_size": 32.8}}}, {"quantity": "log₁₀ K of binding, with no outer waters", "methods_and_checks": ["Single points in def2-TZVPD and SMD water, with any CCSD(T) in a local approximation (DLPNO) and near its basis limit, on B3LYP-D4's structures and vibrations of the lowest forms that a learned potential proposed, at 25 °C. Each species' form was chosen by ωB97M-V, allowing for outer waters, and so needn't be its lowest without them, or in another method. Against 553 binding constants that were measured, or follow from measured constants, ωB97M-V's values with no outer waters were 9.3 powers of ten off on average (185% of their mean size), with a mean error of +9.3. The other methods' average misses were: PBE0-D3(BJ) 10.0, r²SCAN-D4 10.1, LC-ωPBE-D3(BJ) 10.4, CCSD(T) 9.1 (on 188). Between like-charged cases that differ only in the ion or the ligand, the 2741 changes were off by 121% of their measured mean size, and 93% of the 1754 of a power of ten or more had the right sign. Within one oxidation state, the 2708 changes were off by 120% of their measured mean size, and 93% of the 1736 of a power of ten or more had the right sign. The check of ωB97M-V, whose marks were 2 powers of ten, 50% and 85%, was missed."], "members": [{"member": "Al", "note": "[Al(H₂O)₆]³⁺ + Cl⁻ ⇌ [AlCl(H₂O)₅]²⁺ + H₂O.", "ωB97M-V": 7.0, "PBE0-D3(BJ)": 7.7, "r²SCAN-D4": 7.1, "LC-ωPBE-D3(BJ)": 8.1, "CCSD(T)": 8.0}, {"member": "Sc", "note": "[Sc(H₂O)₇]³⁺ + Cl⁻ ⇌ [ScCl(H₂O)₅]²⁺ + 2 H₂O.", "ωB97M-V": 9.8, "PBE0-D3(BJ)": 11.4, "r²SCAN-D4": 10.2, "LC-ωPBE-D3(BJ)": 11.6, "CCSD(T)": 11.8}, {"member": "Ti", "note": "[Ti(H₂O)₆]³⁺ + Cl⁻ ⇌ [TiCl(H₂O)₅]²⁺ + H₂O.", "ωB97M-V": 11.1, "PBE0-D3(BJ)": 12.3, "r²SCAN-D4": 12.7, "LC-ωPBE-D3(BJ)": 11.6}, {"member": "V", "note": "[V(H₂O)₆]³⁺ + Cl⁻ ⇌ [VCl(H₂O)₅]²⁺ + H₂O.", "ωB97M-V": 11.1, "PBE0-D3(BJ)": 12.1, "r²SCAN-D4": 12.7, "LC-ωPBE-D3(BJ)": 11.7}, {"member": "Cr", "note": "[Cr(H₂O)₆]³⁺ + Cl⁻ ⇌ [CrCl(H₂O)₅]²⁺ + H₂O.", "ωB97M-V": 11.4, "PBE0-D3(BJ)": 12.4, "r²SCAN-D4": 12.6, "LC-ωPBE-D3(BJ)": 12.2}, {"member": "Mn", "note": "[Mn(H₂O)₆]³⁺ + Cl⁻ ⇌ [MnCl(H₂O)₅]²⁺ + H₂O.", "ωB97M-V": 16.2, "PBE0-D3(BJ)": 17.4, "r²SCAN-D4": 17.8, "LC-ωPBE-D3(BJ)": 16.8}, {"member": "Fe", "note": "[Fe(H₂O)₆]³⁺ + Cl⁻ ⇌ [FeCl(H₂O)₅]²⁺ + H₂O.", "ωB97M-V": 14.5, "PBE0-D3(BJ)": 15.8, "r²SCAN-D4": 16.9, "LC-ωPBE-D3(BJ)": 15.4}, {"member": "Co", "note": "[Co(H₂O)₆]³⁺ + Cl⁻ ⇌ [CoCl(H₂O)₅]²⁺ + H₂O. Its record lists a doubt.", "ωB97M-V": 14.4, "PBE0-D3(BJ)": 15.7, "r²SCAN-D4": 15.7, "LC-ωPBE-D3(BJ)": 15.6, "CCSD(T)": 19.2}, {"member": "Ga", "note": "[Ga(H₂O)₆]³⁺ + Cl⁻ ⇌ [GaCl(H₂O)₅]²⁺ + H₂O.", "ωB97M-V": 11.7, "PBE0-D3(BJ)": 12.4, "r²SCAN-D4": 12.0, "LC-ωPBE-D3(BJ)": 12.3, "CCSD(T)": 13.5}, {"member": "Y", "note": "[Y(H₂O)₈]³⁺ + Cl⁻ ⇌ [YCl(H₂O)₇]²⁺ + H₂O. Its record lists a doubt.", "ωB97M-V": 5.7, "PBE0-D3(BJ)": 6.2, "r²SCAN-D4": 6.1, "LC-ωPBE-D3(BJ)": 6.1, "CCSD(T)": 7.2}, {"member": "Mo", "note": "[Mo(H₂O)₆]³⁺ + Cl⁻ ⇌ [MoCl(H₂O)₅]²⁺ + H₂O.", "ωB97M-V": 11.7, "PBE0-D3(BJ)": 12.7, "r²SCAN-D4": 12.9, "LC-ωPBE-D3(BJ)": 12.0}, {"member": "Rh", "note": "[Rh(H₂O)₆]³⁺ + Cl⁻ ⇌ [RhCl(H₂O)₅]²⁺ + H₂O.", "ωB97M-V": 16.3, "PBE0-D3(BJ)": 17.6, "r²SCAN-D4": 17.7, "LC-ωPBE-D3(BJ)": 16.8, "CCSD(T)": 19.6}, {"member": "In", "note": "[In(H₂O)₆]³⁺ + Cl⁻ ⇌ [InCl(H₂O)₅]²⁺ + H₂O.", "ωB97M-V": 14.0, "PBE0-D3(BJ)": 14.8, "r²SCAN-D4": 14.7, "LC-ωPBE-D3(BJ)": 14.4, "CCSD(T)": 15.8}, {"member": "La", "note": "[La(H₂O)₉]³⁺ + Cl⁻ ⇌ [LaCl(H₂O)₇]²⁺ + 2 H₂O. Its record lists a doubt.", "ωB97M-V": 4.0, "PBE0-D3(BJ)": 5.1, "r²SCAN-D4": 4.1, "LC-ωPBE-D3(BJ)": 5.1}, {"member": "Ce", "note": "[Ce(H₂O)₈]³⁺ + Cl⁻ ⇌ [CeCl(H₂O)₇]²⁺ + H₂O.", "ωB97M-V": 5.7, "PBE0-D3(BJ)": 6.2, "r²SCAN-D4": 6.7, "LC-ωPBE-D3(BJ)": 6.0}, {"member": "Ir", "note": "[Ir(H₂O)₆]³⁺ + Cl⁻ ⇌ [IrCl(H₂O)₅]²⁺ + H₂O. Its record lists a doubt.", "ωB97M-V": 16.1, "PBE0-D3(BJ)": 17.4, "r²SCAN-D4": 17.6, "LC-ωPBE-D3(BJ)": 16.7, "CCSD(T)": 18.9}, {"member": "Au", "note": "[Au(H₂O)₄]³⁺ + Cl⁻ ⇌ [AuCl(H₂O)₃]²⁺ + H₂O.", "ωB97M-V": 27.2, "PBE0-D3(BJ)": 28.5, "r²SCAN-D4": 28.1, "LC-ωPBE-D3(BJ)": 27.3, "CCSD(T)": 31.4}, {"member": "Bi", "note": "[Bi(H₂O)₈]³⁺ + Cl⁻ ⇌ [BiCl(H₂O)₇]²⁺ + H₂O.", "ωB97M-V": 12.1, "PBE0-D3(BJ)": 13.0, "r²SCAN-D4": 12.7, "LC-ωPBE-D3(BJ)": 12.3, "CCSD(T)": 14.6}], "agreement": {"margin": 0.5, "all methods": {"on_each_member's_sign": {"agree": 18, "disagree": 0}, "on_each_pair's_order": {"agree": 125, "disagree": 2, "too_close_to_tell": 26}}, "PBE0-D3(BJ) against ωB97M-V": {"on_each_member's_sign": {"agree": 18, "disagree": 0}, "on_each_pair's_order": {"agree": 135, "disagree": 0, "too_close_to_tell": 18}, "mean_difference": 1.04, "mean_absolute_difference_as_percent_of_the_mean_size": 8.5, "mean_absolute_difference_in_changes_between_members_as_percent_of_their_mean_size": 6.2}, "r²SCAN-D4 against ωB97M-V": {"on_each_member's_sign": {"agree": 18, "disagree": 0}, "on_each_pair's_order": {"agree": 130, "disagree": 2, "too_close_to_tell": 21}, "mean_difference": 1.02, "mean_absolute_difference_as_percent_of_the_mean_size": 8.3, "mean_absolute_difference_in_changes_between_members_as_percent_of_their_mean_size": 12.8}, "LC-ωPBE-D3(BJ) against ωB97M-V": {"on_each_member's_sign": {"agree": 18, "disagree": 0}, "on_each_pair's_order": {"agree": 132, "disagree": 0, "too_close_to_tell": 21}, "mean_difference": 0.667, "mean_absolute_difference_as_percent_of_the_mean_size": 5.5, "mean_absolute_difference_in_changes_between_members_as_percent_of_their_mean_size": 8.2}, "CCSD(T) against ωB97M-V": {"on_each_member's_sign": {"agree": 10, "disagree": 0}, "on_each_pair's_order": {"agree": 40, "disagree": 0, "too_close_to_tell": 5}, "mean_difference": 2.57, "mean_absolute_difference_as_percent_of_the_mean_size": 19.1, "mean_absolute_difference_in_changes_between_members_as_percent_of_their_mean_size": 21.4}}}, {"quantity": "the product's shortest bond from the centre to that ligand, in Å", "methods_and_checks": ["B3LYP-D4 in C-PCM water, with no outer waters. Each species' form was chosen by ωB97M-V, allowing for outer waters, and so needn't be its lowest without them, or in another method."], "members": [{"member": "Al", "note": "In [AlCl(H₂O)₅]²⁺.", "B3LYP-D4": 2.239}, {"member": "Sc", "note": "In [ScCl(H₂O)₅]²⁺.", "B3LYP-D4": 2.382}, {"member": "Ti", "note": "In [TiCl(H₂O)₅]²⁺.", "B3LYP-D4": 2.303}, {"member": "V", "note": "In [VCl(H₂O)₅]²⁺.", "B3LYP-D4": 2.29}, {"member": "Cr", "note": "In [CrCl(H₂O)₅]²⁺.", "B3LYP-D4": 2.274}, {"member": "Mn", "note": "In [MnCl(H₂O)₅]²⁺.", "B3LYP-D4": 2.207}, {"member": "Fe", "note": "In [FeCl(H₂O)₅]²⁺.", "B3LYP-D4": 2.225}, {"member": "Co", "note": "In [CoCl(H₂O)₅]²⁺.", "B3LYP-D4": 2.213}, {"member": "Ga", "note": "In [GaCl(H₂O)₅]²⁺.", "B3LYP-D4": 2.242}, {"member": "Y", "note": "In [YCl(H₂O)₇]²⁺.", "B3LYP-D4": 2.683}, {"member": "Mo", "note": "In [MoCl(H₂O)₅]²⁺.", "B3LYP-D4": 2.39}, {"member": "Rh", "note": "In [RhCl(H₂O)₅]²⁺.", "B3LYP-D4": 2.313}, {"member": "In", "note": "In [InCl(H₂O)₅]²⁺.", "B3LYP-D4": 2.402}, {"member": "La", "note": "In [LaCl(H₂O)₇]²⁺.", "B3LYP-D4": 2.883}, {"member": "Ce", "note": "In [CeCl(H₂O)₇]²⁺.", "B3LYP-D4": 2.807}, {"member": "Ir", "note": "In [IrCl(H₂O)₅]²⁺.", "B3LYP-D4": 2.335}, {"member": "Au", "note": "In [AuCl(H₂O)₃]²⁺.", "B3LYP-D4": 2.27}, {"member": "Bi", "note": "In [BiCl(H₂O)₇]²⁺.", "B3LYP-D4": 2.633}]}]}